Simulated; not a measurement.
{"formula": "Ge4Se3S", "space_group": "P-1", "property": "a dopant's or impurity's charge states, levels and formation energy", "of": {"defect": "interstitial Cr"}, "series": ["Guests between the atoms in Ge4Se3S (P-1)", "Cr between the atoms in different crystals"], "results": {"r²SCAN+rVV10": {"method": {"name": "r²SCAN+rVV10 supercell at one k-point, searched from several starting structures in PBEsol, with more supplied afterwards, corrected for its size, and set against HSE06's band edges, with the energies of the states that are stable or nearly so from a larger supercell of 144 atoms at four k-points", "program": "VASP 6.6.1 for the supercells and the alignment of the band edges, and our DFT code for the host's permittivities, gap in HSE06 and competing phases, with our own scripts for the search, the relaxations and the size correction", "known_error": "As it's run here, against 10 measured levels of interstitials (all in Si or Ge), this method was 0.08 eV off on average, or 7% of the gap (18% at worst), where guessing mid-gap is 27% off. Any that it didn't find in the gap (2) count as at its edge. That passed our mark. The tests of the method as it's run here weren't blind: the calculation, and our rules for which values count, were refined after results on those cases had been seen, though nothing was fitted to them. Formation energies were checked only for 8 interstitial 3d metals in Si, and were 0.43 eV (16%) from measured ones on average, and mostly too low.", "formation_energies": "They are VASP's, all raised by 0.01 eV, which is our DFT code's difference from it on single points at a charge of 0, each with its own elements. That is because VASP's PAW files here are lighter."}, "values": {"host_band_gap_in_HSE06_eV": 1.46, "stable_charges": [3, 2, 1, 0, -1], "further_charges_may_be_stable": true, "transition_levels": [{"charges": "+3/+2", "above_valence_band_eV": 0.07, "below_conduction_band_eV": 1.38}, {"charges": "+2/+1", "above_valence_band_eV": 0.51, "below_conduction_band_eV": 0.95}, {"charges": "+1/0", "above_valence_band_eV": 0.7, "below_conduction_band_eV": 0.76}, {"charges": "0/-1", "above_valence_band_eV": 1.23, "below_conduction_band_eV": 0.22}], "formation_energy_with_fermi_level_at_valence_band_top_eV": {"+3": 1.45, "+2": 1.52, "+1": 2.03, "0": 2.73, "-1": 3.96}, "formation_energy_with_fermi_level_in_mid_gap_eV": 2.73, "growth_for_these_energies": {"favours_the_defect": "most", "chemical_potentials_from_elements_at_0_K_eV": {"Cr": -1.76}, "in_equilibrium_with": ["the phases into which the crystal would decompose, in its place", "elemental Ge", "solid GeS₂ from the Materials Project", "solid Cr₂S₃ from the Materials Project"]}, "unpaired_electrons": {"+3": 3, "+2": 4, "+1": 5, "0": 4, "-1": 5}, "capture_of_a_carrier": {"check_of_the_relaxation_energy": {"method": "r²SCAN+rVV10 in VASP, on its own structures, corrected for each cell's size", "in_the_first_supercell_at_one_k_point_eV": 0.29, "in_144_atoms_with_four_k_points_eV": 0.35}, "charge_before": 1, "captures": "electron", "zero_phonon_line_eV": 0.76, "relaxation_energy_eV": 0.29, "mean_phonon_energy_meV": null, "huang_rhys_factor": null, "classical_barrier_to_nonradiative_capture_eV": null, "emission_peak_if_radiative_eV": 0.47, "emission_width_at_300_K_eV": null}}, "bader_charges": {"method": "Bader's partition of r²SCAN+rVV10's density in our DFT code, on VASP's structures and spins, in units of e. They are usually much smaller than formal charges.", "by_the_cell's_charge": {"+3": {"guest": 1.2, "nearest_neighbours": [{"element": "Ge", "count": 2, "mean_charge": 0.69, "in_the_perfect_crystal": 0.74}, {"element": "Se", "count": 3, "mean_charge": -0.69, "in_the_perfect_crystal": -0.68}, {"element": "S", "count": 1, "mean_charge": -0.91}]}, "+2": {"guest": 1.1, "nearest_neighbours": [{"element": "Ge", "count": 2, "mean_charge": 0.66, "in_the_perfect_crystal": 0.74}, {"element": "Se", "count": 3, "mean_charge": -0.73, "in_the_perfect_crystal": -0.68}, {"element": "S", "count": 1, "mean_charge": -0.94}]}, "+1": {"guest": 0.98, "nearest_neighbours": [{"element": "Ge", "count": 3, "mean_charge": 0.56, "in_the_perfect_crystal": 0.74}, {"element": "Se", "count": 1, "mean_charge": -0.74, "in_the_perfect_crystal": -0.68}, {"element": "S", "count": 2, "mean_charge": -0.93}]}, "0": {"guest": 1.05, "nearest_neighbours": [{"element": "Ge", "count": 1, "mean_charge": 0.38, "in_the_perfect_crystal": 0.74}, {"element": "Se", "count": 3, "mean_charge": -0.75, "in_the_perfect_crystal": -0.68}, {"element": "S", "count": 1, "mean_charge": -0.96}]}, "−1": {"guest": 0.9, "nearest_neighbours": [{"element": "Ge", "count": 1, "mean_charge": 0.33, "in_the_perfect_crystal": 0.74}, {"element": "Se", "count": 2, "mean_charge": -0.78, "in_the_perfect_crystal": -0.68}, {"element": "S", "count": 1, "mean_charge": -0.98}]}}}, "second_code": {"method": "Our DFT code repeated the stable states in r²SCAN+rVV10 as single points on VASP's structures and spins, with its own PAW files and its own energies of the elements. It then searched each for a lower electronic state, with the spin free and the atoms held. The structures, the band edges, any change in a larger supercell and any hydrogen-like estimate are taken from the first calculation, so those aren't checked.", "levels_above_valence_band": {"(+3/+2)": {"VASP_eV": 0.07, "dft_eV": 0.09, "difference_as_percent_of_the_gap": 0.7}, "(+2/+1)": {"VASP_eV": 0.51, "dft_eV": 0.49, "difference_as_percent_of_the_gap": -0.9}, "(+1/0)": {"VASP_eV": 0.7, "dft_eV": 0.69, "difference_as_percent_of_the_gap": -0.7}, "(0/−1)": {"VASP_eV": 1.23, "dft_eV": 1.26, "difference_as_percent_of_the_gap": 2.1}}, "formation_energy_from_the_elements_in_mid_gap": {"VASP_eV": 0.96, "dft_eV": 0.96, "difference_as_percent": 0.5}, "search_by_charge": {"+3": "It found no state more than 0.05 eV lower.", "+2": "It found no state more than 0.05 eV lower.", "+1": "It found no state more than 0.05 eV lower.", "0": "It found no state more than 0.05 eV lower.", "−1": "It found no state more than 0.05 eV lower."}}}, "HSE06": {"method": {"name": "HSE06 supercell at one k-point, with the atoms relaxed from where r²SCAN+rVV10 left them after a search in PBEsol, and from the structures that were supplied afterwards, and corrected for its size, with r²SCAN+rVV10's changes of energy in a larger supercell of 144 atoms at four k-points", "program": "Our DFT code, after the semilocal runs in VASP 6.6.1, with our own scripts for the search, the relaxations and the size correction", "known_error": "As it's run here, against 9 measured levels of interstitials (all in Si or Ge), this method was 0.13 eV off on average, or 12% of the gap (28% at worst), where guessing mid-gap is 26% off. Any that it didn't find in the gap (2) count as at its edge. That missed our pass mark, since it lacked over a fifth of the levels. It gave no value for 1 more. The tests of the method as it's run here weren't blind: the calculation, and our rules for which values count, were refined after results on those cases had been seen, though nothing was fitted to them."}, "values": {"host_band_gap_eV": 1.46, "stable_charges": [2, 0, -1], "further_charges_may_be_stable": true, "transition_levels": [{"charges": "+2/0", "above_valence_band_eV": 0.61}, {"charges": "0/-1", "above_valence_band_eV": 1.35, "below_conduction_band_eV": 0.11}]}}, "DD-RSH-CAM": {"method": {"name": "DD-RSH-CAM supercell at one k-point, with the atoms relaxed from where r²SCAN+rVV10 left them after a search in PBEsol, and from the structures that were supplied afterwards, and corrected for its size, with r²SCAN+rVV10's changes of energy in a larger supercell of 144 atoms at four k-points", "program": "Our DFT code, after the semilocal runs in VASP 6.6.1, with our own scripts for the search, the relaxations and the size correction", "known_error": "As it's run here, against 9 measured levels of interstitials (all in Si or Ge), this method was 0.23 eV off on average, or 20% of the gap (54% at worst), and mostly too high, where guessing mid-gap is 26% off. Any that it didn't find in the gap (2) count as at its edge. That missed our pass mark, since it lacked over a fifth of the levels. It gave no value for 1 more. The tests of the method as it's run here weren't blind: the calculation, and our rules for which values count, were refined after results on those cases had been seen, though nothing was fitted to them."}, "values": {"host_band_gap_eV": 1.41, "stable_charges": [2, 0], "transition_levels": [{"charges": "+2/0", "above_valence_band_eV": 0.64, "below_conduction_band_eV": 0.77}], "further_charges_may_be_stable": true}}}, "formation_energy_from_the_elements_in_mid_gap": {"about": "The guest comes from its element at 0 K, and any atom that it replaces returns to its own, so no compound limits their chemical potentials. The Fermi level is in the middle of HSE06's gap, and each method has its own lowest charge there. The elements have r²SCAN's structures and magnetic orders in each method, but for weak moments and moves worth under 0.05 eV, and any change that r²SCAN found in a larger supercell is added in each. Unless it's noted otherwise, the r²SCAN and rev-vdW-DF2 values are VASP's, shifted by our DFT code's difference from it on single points in r²SCAN. The HSE06 value comes from the same code and supercells as its levels, with no dispersion forces. The rev-vdW-DF2 value comes from single points in VASP on r²SCAN's structures and spins, at each charge within 0.5 eV of the lowest in r²SCAN. HSE06's and rev-vdW-DF2's formation energies haven't been checked against measurements. The charge in mid-gap is 0 in r²SCAN+rVV10, 0 in HSE06, +1 in rev-vdW-DF2. HSE06's value rests on elemental Cr, and a hybrid is poorly suited to a magnetic metal.", "r²SCAN+rVV10": {"program": "VASP, shifted towards our DFT code", "charge": 0, "energy_eV": 0.96}, "HSE06": {"program": "our DFT code", "charge": 0, "energy_eV": 0.61, "by_charge_with_fermi_level_at_valence_band_top_eV": {"+2": -0.6, "0": 0.61, "−1": 1.97}}, "rev-vdW-DF2": {"program": "VASP, shifted towards our DFT code", "charge": 1, "energy_eV": 1.39}, "agreement": {"on_the_sign": "they agree", "spread_eV": 0.78, "spread_as_percent_of_the_mean_size": 79}}, "explaining_quantities": {"about": "These are for the first supercell, and the charges that came out stable, except those whose energy is only an estimate. Each functional relaxes from the last one's structure, and stops once it's predicted to gain under 8 meV more (16 in r²SCAN, after its first step), so distances may be a few hundredths of an Å off its own minimum, or still the last one's. One k-point can split bonds that should be equal, by as much as 6% for a soft centre in a narrow gap, and so a splitting of that size doesn't show a real distortion. A guest's move off its site may be false too. Orbitals are Kohn–Sham ones at the supercell's one k-point, which misses the band edges, and count from that functional's own valence-band top with no correction for the cell's charge, so they aren't transition levels. The nearest atoms needn't all be bonded.", "host_band_edges_on_r²SCAN+rVV10's_structure_with_the_mean_potentials_aligned": {"r²SCAN+rVV10": {"valence_band_top_eV": 0.0, "conduction_band_bottom_eV": 1.1}, "HSE06": {"valence_band_top_eV": -0.16, "conduction_band_bottom_eV": 1.3}}, "host_static_permittivity_in_r²SCAN_principal_values": [17.0, 17.6, 21.9], "r²SCAN+rVV10": {"moments_and_shares": "within VASP's atomic spheres", "by_charge": {"+3": {"nearest_atoms_Å": {"S": [2.33], "Se": [2.51, 2.52, 2.58], "Ge": [2.74, 2.79]}, "largest_move_of_a_host_atom_Å": 1.11, "the_cell's_moment_μB": 3, "moment_on_the_guest_μB": 2.88, "highest_filled_orbital": {"eV": -0.15, "percent_on_the_guest": 5}, "lowest_empty_orbital": {"eV": 0.31, "percent_on_the_guest": 48}}, "+2": {"nearest_atoms_Å": {"S": [2.34], "Se": [2.53, 2.58, 2.67], "Ge": [2.72, 2.76]}, "largest_move_of_a_host_atom_Å": 1.03, "the_cell's_moment_μB": 4, "moment_on_the_guest_μB": 3.22, "highest_filled_orbital": {"eV": 0.18, "percent_on_the_guest": 46}, "lowest_empty_orbital": {"eV": 0.8, "percent_on_the_guest": 44}}, "+1": {"nearest_atoms_Å": {"S": [2.28, 2.54], "Ge": [2.53, 2.62, 2.62], "Se": [2.65]}, "largest_move_of_a_host_atom_Å": 0.75, "the_cell's_moment_μB": 5, "moment_on_the_guest_μB": 3.21, "highest_filled_orbital": {"eV": 0.2, "percent_on_the_guest": 16}, "lowest_empty_orbital": {"eV": 0.92, "percent_on_the_guest": 10}}, "0": {"nearest_atoms_Å": {"S": [2.38], "Ge": [2.52], "Se": [2.57, 2.61, 2.71]}, "largest_move_of_a_host_atom_Å": 2.29, "the_cell's_moment_μB": 4, "moment_on_the_guest_μB": 3.27, "highest_filled_orbital": {"eV": 0.32, "percent_on_the_guest": 51}, "lowest_empty_orbital": {"eV": 1.11, "percent_on_the_guest": 48}}, "-1": {"nearest_atoms_Å": {"S": [2.39], "Ge": [2.5], "Se": [2.61, 2.66]}, "largest_move_of_a_host_atom_Å": 2.24, "the_cell's_moment_μB": 5, "moment_on_the_guest_μB": 3.56, "highest_filled_orbital": {"eV": 0.73, "percent_on_the_guest": 55}, "lowest_empty_orbital": {"eV": 1.21, "percent_on_the_guest": 1}}}}, "HSE06": {"moments_and_shares": "Hirshfeld's and Voronoi's, in our DFT code", "by_charge": {"+2": {"nearest_atoms_Å": {"S": [2.34], "Se": [2.54, 2.61, 2.7], "Ge": [2.8, 2.8]}, "largest_move_of_a_host_atom_Å": 1.03, "the_cell's_moment_μB": 4, "moment_on_the_guest_μB": 3.61, "highest_filled_orbital": {"eV": -0.04, "percent_on_the_guest": 11}, "lowest_empty_orbital": {"eV": 1.38, "percent_on_the_guest": 24}}, "0": {"nearest_atoms_Å": {"S": [2.39], "Ge": [2.56], "Se": [2.58, 2.65, 2.73]}, "largest_move_of_a_host_atom_Å": 2.31, "the_cell's_moment_μB": 4, "moment_on_the_guest_μB": 3.69, "highest_filled_orbital": {"eV": 0.05, "percent_on_the_guest": 15}, "lowest_empty_orbital": {"eV": 1.55, "percent_on_the_guest": 3}}, "-1": {"nearest_atoms_Å": {"S": [2.4], "Ge": [2.52], "Se": [2.64, 2.7]}, "largest_move_of_a_host_atom_Å": 2.24, "the_cell's_moment_μB": 5, "moment_on_the_guest_μB": 4.14, "highest_filled_orbital": {"eV": 0.69, "percent_on_the_guest": 40}, "lowest_empty_orbital": {"eV": 1.58, "percent_on_the_guest": 1}}}}, "DD-RSH-CAM": {"moments_and_shares": "Hirshfeld's and Voronoi's, in our DFT code", "by_charge": {"+2": {"nearest_atoms_Å": {"S": [2.36], "Se": [2.57, 2.65, 2.73], "Ge": [2.83, 2.84]}, "largest_move_of_a_host_atom_Å": 1.06, "the_cell's_moment_μB": 4, "moment_on_the_guest_μB": 3.71, "highest_filled_orbital": {"eV": -0.07, "percent_on_the_guest": 1}, "lowest_empty_orbital": {"eV": 1.46, "percent_on_the_guest": 5}}, "0": {"nearest_atoms_Å": {"S": [2.4], "Ge": [2.6], "Se": [2.63, 2.69, 2.77]}, "largest_move_of_a_host_atom_Å": 2.33, "the_cell's_moment_μB": 4, "moment_on_the_guest_μB": 3.77, "highest_filled_orbital": {"eV": 0.0, "percent_on_the_guest": 2}, "lowest_empty_orbital": {"eV": 1.49, "percent_on_the_guest": 2}}}}}, "structure": {"host": {"relaxed_in": "r²SCAN+rVV10", "relaxed_by": "our DFT code", "cell": {"a": 5.879, "b": 5.879, "c": 11.485, "alpha": 101.76, "beta": 102.22, "gamma": 100.71}, "sites": [["Ge", "2i", 0.1277, 0.246, 0.1248], ["Ge", "2i", 0.2418, 0.616, 0.6208], ["Ge", "2i", 0.2437, 0.8702, 0.3798], ["Ge", "2i", 0.3627, 0.2547, 0.8678], ["Se", "2i", 0.2075, 0.697, 0.1512], ["Se", "2i", 0.2975, 0.8064, 0.8498], ["Se", "2i", 0.3033, 0.2989, 0.3545], ["S", "2i", 0.1889, 0.2112, 0.6502]], "starting_structure": "an ordered model of a disordered alloy, made by putting other elements into a structure from the Materials Project or the Crystallography Open Database and relaxing it with the learned potential PET-OMat"}, "defect_in_r²SCAN+rVV10": {"supercell_vectors_Å": [[-11.759, 0.017, -0.021], [3.539, -2.952, -10.849], [-3.71, -11.548, 0.007]], "the_16_nearest_atoms_from_the_guest_by_charge_Å": {"+3": [["S", 1.75, -1.5, 0.31], ["Se", 0.94, 1.34, -1.91], ["Se", -1.99, 1.52, 0.29], ["Se", -1.22, -1.35, -1.83], ["Ge", 0.58, 2.3, 1.37], ["Ge", -2.3, -0.94, 1.28], ["Ge", 0.43, -0.42, 3.14], ["Ge", 0.86, -0.86, -3.15], ["Ge", -2.45, 1.85, -2.33], ["Se", 3.9, 1.47, 0.29], ["Ge", 4.08, -1.05, 0.59], ["Ge", 1.74, -3.89, 0.57], ["Se", -0.77, -4.26, 0.32], ["S", 0.61, 4.4, 0.38], ["Ge", 3.46, 1.77, -2.19], ["S", 2.76, 0.04, 3.52]], "+2": [["S", 1.75, -1.52, 0.29], ["Se", -2.0, 1.53, 0.3], ["Se", 0.96, 1.4, -1.94], ["Se", -1.29, -1.36, -1.9], ["Ge", 0.66, 2.29, 1.3], ["Ge", -2.29, -0.94, 1.21], ["Ge", 0.41, -0.38, 3.11], ["Ge", 0.87, -0.84, -3.09], ["Ge", -2.44, 1.84, -2.3], ["Se", 3.89, 1.5, 0.26], ["Ge", 4.07, -1.03, 0.59], ["Se", -0.79, -4.21, 0.27], ["Ge", 1.72, -3.89, 0.57], ["S", 2.74, 0.1, 3.52], ["S", 0.61, 4.44, 0.32], ["Ge", 3.46, 1.79, -2.24]], "+1": [["S", 1.23, -0.93, 1.67], ["Ge", -1.52, 1.38, -1.49], ["S", -0.22, -2.0, -1.55], ["Ge", -2.05, -0.96, 1.31], ["Ge", 0.64, 2.2, 1.28], ["Se", 1.96, 0.79, -1.59], ["Ge", 2.24, -1.77, -1.38], ["Se", -2.79, 2.39, 1.61], ["Se", -1.01, 0.84, -3.86], ["Se", -1.75, -3.41, 1.65], ["Se", 3.11, 2.37, 1.63], ["Ge", 1.6, -3.72, 1.44], ["S", -1.49, 3.71, -1.61], ["Ge", 1.2, -0.89, 4.05], ["Se", -3.94, 0.9, -1.58], ["Ge", 0.9, 4.07, -1.21]], "0": [["S", 0.15, 2.3, -0.59], ["Ge", 0.69, -2.17, 1.08], ["Se", 0.64, -0.7, -2.38], ["Se", -2.41, -0.82, -0.58], ["Se", -1.1, 0.61, 2.4], ["Ge", 2.39, 0.22, 2.19], ["Ge", 2.51, 2.47, -0.26], ["Se", 3.7, -0.81, -0.58], ["Ge", -0.22, 2.44, -2.98], ["Ge", -2.32, -3.29, -0.39], ["S", 1.4, -3.77, -0.57], ["Ge", -1.13, 3.18, 2.27], ["Ge", -3.28, 2.43, -0.34], ["Ge", -2.68, -0.46, -3.08], ["S", 2.53, -2.18, 2.5], ["Ge", -1.15, -3.27, 2.34]], "-1": [["S", -0.14, 2.37, -0.27], ["Ge", 0.39, -2.05, 1.38], ["Se", 0.44, -0.74, -2.46], ["Se", -2.55, -0.72, -0.24], ["Ge", 1.98, 0.32, 2.52], ["Se", -1.47, 0.68, 2.91], ["Ge", 2.21, 2.51, 0.04], ["Se", 3.38, -0.74, -0.31], ["Ge", -0.5, 2.53, -2.64], ["S", 1.12, -3.72, -0.25], ["Ge", -2.94, -0.39, -2.71], ["Ge", 2.9, -0.41, -2.84], ["Ge", -2.54, -3.2, -0.08], ["S", 2.22, -2.08, 2.84], ["Ge", 0.55, -3.2, -2.73], ["Se", 2.83, 2.12, -2.45]]}}}, "notes": {"on all the methods": ["Charges from +4 to −1 were calculated, in a supercell of 64 atoms whose images lie 11.8 Å apart. There, at one mean-value k-point, away from Γ, VASP relaxed 130 defect structures with PBEsol, and then, with r²SCAN+rVV10, the best at each charge that the defect held. A relaxation stops, often at its first step in the second functional, once it is predicted to gain under 4 meV more in the first or 8 meV in the second (16 after its first step), and that gain is counted. One that runs out of steps may have up to 50 meV left. The size correction (after Kumagai and Oba) uses a static permittivity of 17 to 22 by axis. Of the structures in PBEsol, 40 began from random places, at charges of +3, +2, +1 and 0, and two of these came to no usable end. Where PBEsol left other forms near the best there, the lowest few were relaxed in r²SCAN+rVV10 too. Last, six in PBEsol began from the best structure of a nearby charge. That stage, with its finds carried to nearby charges, lowered the first supercell's own state by 0.42 eV at +3 and 0.28 eV at 0. Since the first supercell's size can decide between close structures, two more of them, at a charge of +1, were relaxed in r²SCAN+rVV10 in a larger one too. So were two that came of relaxing a winner's structure at a nearby charge in the first supercell, at charges of +3 and +2. For the charge +1 such a structure lies 0.15 eV (10% of HSE06's gap) below the earlier choice there, and 0.05 eV below it in the first supercell. It takes that one's place in both cells. Unless it was supplied later, a structure that was replaced didn't go on to the hybrids, in which it could be the lower. After all that, two more structures were supplied, since other runs of ours suggested a lower state or a further stable charge. At 0 and −1 there were two that we had reached by relaxations, at this charge or others, from a structure that our searches by DFT had found for another guest in this crystal. Each was relaxed in r²SCAN+rVV10 in the first supercell and, if it was sound there, in the larger one, which decides. That lowered r²SCAN+rVV10's own state by 0.38 eV at 0. At −1 it gave the only state that the defect holds by itself in r²SCAN+rVV10. This study's search in PBEsol hadn't reached −1. Each form that we had reached so was also tried in PBEsol at any nearby charge where it seemed promising, and only the best were supplied.", "But for what was supplied, only its likeliest places and some random ones were calculated, so a lower one may have been missed.", "A guest that takes a host atom's site, and leaves that atom between the others, can count as this defect too, but the search often misses such forms. The values aren't compared with those of the two as separate defects, which may cost less.", "Only the nearest neighbours are listed, so longer bonds may be left out.", "Every value leaves out spin–orbit coupling, which in r²SCAN+rVV10 hardly changes the host's gap.", "The host was relaxed with its symmetry kept. On a coarser k-mesh that both codes took, VASP's gap with the supercell's PAW files differs from our DFT code's in HSE06 by −0.006 eV (−0.4%), and in DD-RSH-CAM by +0.026 eV (+1.8%).", "DD-RSH-CAM's share of exact exchange comes from the electronic permittivity in r²SCAN, and wasn't made self-consistent. Fitted to the screening in the random-phase approximation on r²SCAN's bands, its inverse range is 1.24 Å⁻¹.", "The search can still miss a lower structure. In 91 settled defects of a random sample, twelve further random starting structures at each charge that they held lowered the least energy at some Fermi level by over 0.1 eV in 11, in r²SCAN's first supercell. The median of those falls was 0.4 eV (17% of the gap), and the largest 1.9 eV. Counting unstable charges too, 27 of 424 states fell by over 0.1 eV. This record's values include no such further random structures.", "At a charge of +3 and 0, the stage with random starts replaced the search's earlier state, for a gain of under 0.5 eV. That earlier state didn't go on to any larger supercell or hybrid, where it could be the lower. ", "To scale any error here, 0.1 eV is 6.9% of this crystal's gap in HSE06. The tests and other runs of ours that the methods' notes cite mostly used earlier builds of the programs."], "on r²SCAN+rVV10": ["Aligned by the mean electrostatic potential, HSE06's valence-band top lies 0.16 eV below r²SCAN+rVV10's, and its conduction-band bottom 0.19 eV above r²SCAN+rVV10's, whose gap is 1.10 eV with the supercell's settings. Unless it is said below, a deep level stays put while those edges move, so its depth changes by that edge's shift.", "With r²SCAN+rVV10, VASP also relaxed the states that are stable or nearly so in a larger supercell, of 144 atoms whose images lie 15.6 Å apart, and corrected them likewise. That changed their energies by +0.06 eV at +3, +0.08 eV at +2, −0.06 eV at +1, −0.10 eV at 0 and −0.05 eV at −1. In that cell they and the perfect crystal were last relaxed with four k-points in place of one, which by itself changed their energies by up to 0.04 eV, except that a state with a trapped or a widely spread carrier kept one, and takes that change from a state without it. The results include those changes, while the structures and the relaxation that follows a capture are the first cell's. Any other charge takes the change of the nearest one that was repeated, or of that one's earlier structure where the larger cell chose another. Counting from the valence-band top, and with the structures that the larger cell chose, the first cell alone gave (+3/+2) at 0.06 eV; (+2/+1) at 0.64 eV; (+1/0) at 0.74 eV; (0/−1) at 1.18 eV. A still larger cell might move (+2/+1) by up to as much again, either way.", "At a charge of +3, with three unpaired electrons and 89% of the atoms' spin on one Cr, it has 1 S at 2.33 Å, 3 Se at 2.51 to 2.58 Å and 2 Ge at 2.74 to 2.79 Å, and 3 Ge atoms have moved 0.9 to 1.1 Å away from it. At a charge of +2, with four unpaired electrons and 90% of the atoms' spin on one Cr, it has 1 S at 2.34 Å, 3 Se at 2.53 to 2.67 Å and 2 Ge at 2.72 to 2.76 Å, and 3 Ge atoms have moved 0.8 to 1.0 Å away from it. At a charge of +1, with five unpaired electrons and 82% of the atoms' spin on one Cr, it has 2 S at 2.28 to 2.54 Å, 3 Ge at 2.53 to 2.62 Å and 1 Se at 2.65 Å, and one S atom has moved 0.7 Å off its site. At a charge of 0, with four unpaired electrons and 91% of the atoms' spin on one Cr, it has 1 S at 2.38 Å, 1 Ge at 2.52 Å and 3 Se at 2.57 to 2.71 Å, and one Ge atom has moved 2.3 Å away from it. At a charge of −1, with five unpaired electrons and 89% of the atoms' spin on one Cr, it has 1 S at 2.39 Å, 1 Ge at 2.50 Å and 2 Se at 2.61 to 2.66 Å, and one Ge atom has moved 2.2 Å away from it.", "These energies put the crystal 31 meV per atom above its competing phases of other formulas, so it is taken as level with them, which narrows the chemical potentials' range or fixes them. From its element at 0 K, whatever else that would form, it costs 1.76 eV less.", "At a charge of +1 the defect can capture an electron from the conduction-band bottom, which frees 0.76 eV. The atoms then rearrange, by 27.9 amu^½ Å in mass-weighted distance, and give 0.29 eV to phonons, so the emission peaks at 0.47 eV. Of that relaxation, 0.04 eV is the correction for the cell's size, mostly for the ions' polarisation beyond it. The motion and its forces are only those within the cell. An atom moves by 1.5 Å or more, even to the nearest copy of the final structure. Any error in HSE06's gap passes into these energies. So this capture's relaxation may include a step from one well to another, which one pair of parabolas doesn't describe, and no phonon energy, Huang–Rhys factor, barrier or width is given. With the atoms held, the captured electron's level lies near its band as the supercell's own run has that, which needn't be at the edge from which these energies count. So it may be mixed with that band's states, which would weaken the forces, and the phonons' energy, the Huang–Rhys factor and any emission's width aren't settled. This isn't the light of a transition within Cr's own d or f shells, which wasn't calculated. In our tests of an earlier version of this method in GaN, emission peaks were 0.15 to 0.9 eV too low, or 4 to 26% of its gap. The guest has a host atom's site at a charge of 0 but not at +1, so the zero-phonon line and any relaxation energy include that rearrangement, which a capture may not bring about.", "Where Cr has a partly filled d or f shell, its levels are less sure, since r²SCAN misplaces such a shell. That near the valence-band top, and at so high a charge, (+3/+2) may not lie in the gap at all, given the error of the correction for the cell's size. The study stops at a charge of −1, though the defect may have room for more electrons. So a level may be missing, and the formation energy too high where the Fermi level is high.", "At a charge of +4, where it isn't stable, the last carriers may be the band's own, which only so small a cell holds near the defect. The level (+3/+2) lies inside r²SCAN's own valence band, and would leave the gap if it moved with that edge to HSE06's. The charge +1 is stable by only 0.10 eV, which is within this method's error, so it may not be stable at all.", "The chemical potentials rest on energies at 0 K in r²SCAN+rVV10, by our DFT code, of the elements, the host and any competing phases, each relaxed within its symmetry and searched for lower magnetic states in small cells. Those phases were picked from lists of known and predicted crystals by earlier calculations and learned potentials' estimates, so one may have been missed. Unmeasured cells that seem to be only the host with a little of the guest weren't counted.", "At a charge of 0 and −1 it has in effect taken one Ge's site in the first supercell, so the atom without a site is the host's."], "on HSE06": ["Our DFT code then relaxed the perfect cell and seven of the defect's structures in HSE06, on the same lattice but without dispersion forces. The perfect cell's atoms moved by up to 0.02 Å, which gained 0.02 eV, and the defect's structures were given the same moves beforehand. The valence-band top and the gap of 1.47 eV are HSE06's by our DFT code for the crystal's own cell, whose atoms were relaxed likewise, but on a k-mesh and with its symmetry kept. That widened the gap by 0.01 eV.", "At each structure's end our DFT code searched for a lower electronic state, with the net spin free. The atoms were held in that search, so it can miss a state that is lower only once they have moved. For the states that count it found none more than 0.03 eV lower.", "Last, this hybrid relaxed the defect straight from each supplied structure. At 0 and −1 that gave the state that counts, whose gain on relaxing is from there.", "With r²SCAN+rVV10, VASP also relaxed the states that are stable or nearly so in a larger supercell, of 144 atoms whose images lie 15.6 Å apart, and corrected them likewise. That changed their energies by +0.06 eV at +3, +0.08 eV at +2, −0.06 eV at +1, −0.10 eV at 0 and −0.05 eV at −1. In that cell they and the perfect crystal were last relaxed with four k-points in place of one, which by itself changed their energies by up to 0.04 eV, except that a state with a trapped or a widely spread carrier kept one, and takes that change from a state without it. HSE06 wasn't run in that cell, and its energies at those charges are given the same changes. A still larger cell might move a level by up to as much again, either way. Any other charge takes the change of the nearest one that was repeated, or of that one's earlier structure where the larger cell chose another.", "As the Fermi level rises through the gap, the defect's charge goes from +2 to 0, then −1. (+2/0) lies 0.61 eV above the valence-band top and 0.86 eV below the conduction-band bottom. It takes more than one electron at once, but there the charge +1 lies 0.09 eV higher, so near that a negative U isn't shown. (0/−1) lies 1.35 eV above the valence-band top and 0.11 eV below the conduction-band bottom.", "Counting from the valence-band top, the study from r²SCAN+rVV10's energies, in HSE06's gap of 1.46 eV on r²SCAN's structure, has (+3/+2) at 0.08 eV; (+2/+1) at 0.51 eV; (+1/0) at 0.70 eV; (0/−1) at 1.23 eV.", "At a charge of +2, with four unpaired electrons and 90% of the atoms' spin on one Cr, it has 1 S at 2.34 Å, 3 Se at 2.54 to 2.70 Å and 2 Ge at 2.80 Å, and 3 Ge atoms have moved 0.8 to 1.0 Å off their sites. At a charge of 0, with four unpaired electrons and 91% of the atoms' spin on one Cr, it has 1 S at 2.39 Å, 1 Ge at 2.56 Å and 3 Se at 2.58 to 2.73 Å, and one Ge atom has moved 2.3 Å away from it. At a charge of −1, with five unpaired electrons and 83% of the atoms' spin on one Cr, it has 1 S at 2.40 Å, 1 Ge at 2.52 Å and 2 Se at 2.64 to 2.70 Å, and one Ge atom has moved 2.2 Å away from it.", "In HSE06 some of the charge is in a band at a charge of +4, so that state is left out.", "The defect's own relaxation in HSE06 gained 0.03 eV at +3, 0.06 eV at +2, 0.04 eV at +1, 0.03 eV at 0 and 0.03 eV at −1.", "The following capture's numbers are only for information, and aren't settled, since one of its two states isn't counted as stable. At a charge of +2 the defect can capture an electron from the conduction-band bottom, which frees 0.77 eV. The atoms then rearrange, by 26.5 amu^½ Å in mass-weighted distance, and give 0.19 eV to phonons, so the emission peaks at 0.58 eV. An atom moves by 1.5 Å or more, even to the nearest copy of the final structure. By the forces that set off that motion, the phonons' mean energy is 19 meV, and so the Huang–Rhys factor is 9.9. That makes the band 0.14 eV wide at half its height in the cold, and 0.24 eV at 300 K. The two states' parabolas cross 0.46 eV up, which is the classical barrier to capture without light. Any error in HSE06's gap passes into these energies. This capture is at the level (+2/+1), 0.70 eV above the valence-band top and 0.77 eV below the conduction-band bottom. That isn't among the levels above, since the state at a charge of +1 misses being stable by 0.09 eV where it comes nearest. In that state, with five unpaired electrons and 74% of the atoms' spin on one Cr, it has 2 S at 2.28 to 2.58 Å, 3 Ge at 2.55 to 2.64 Å and 1 Se at 2.68 Å, and one S atom has moved 0.7 Å off its site.", "Where Cr has a partly filled d or f shell, its levels are less sure, since its starting structures and spins come mostly from semilocal functionals, and a hybrid too can misplace such a shell. The study stops at a charge of −1, though the defect may have room for more electrons. So a level may be missing where the Fermi level is high.", "The level (0/−1) lies so near the conduction-band bottom that the charge −1 may not be stable.", "At a charge of 0 and −1 it has in effect taken one Ge's site in the first supercell, so the atom without a site is the host's."], "on DD-RSH-CAM": ["Our DFT code then relaxed the perfect cell and seven of the defect's structures in DD-RSH-CAM, on the same lattice but without dispersion forces. The perfect cell's atoms moved by up to 0.02 Å, which gained 0.01 eV, and the defect's structures were given the same moves beforehand. The valence-band top and the gap of 1.41 eV are DD-RSH-CAM's by our DFT code for the crystal's own cell, whose atoms were relaxed likewise, but on a k-mesh and with its symmetry kept. That hardly changed the gap. DD-RSH-CAM's share of exact exchange falls from 100% at short range to 8% at long range, which is the inverse of the crystal's electronic permittivity, and is half way between at 0.4 Å.", "At each structure's end our DFT code searched for a lower electronic state, with the net spin free. The atoms were held in that search, so it can miss a state that is lower only once they have moved. For the states that count it found none more than 0.03 eV lower.", "Last, this hybrid relaxed the defect straight from each supplied structure. At 0 and −1 that gave the state that counts, whose gain on relaxing is from there.", "With r²SCAN+rVV10, VASP also relaxed the states that are stable or nearly so in a larger supercell, of 144 atoms whose images lie 15.6 Å apart, and corrected them likewise. That changed their energies by +0.06 eV at +3, +0.08 eV at +2, −0.06 eV at +1, −0.10 eV at 0 and −0.05 eV at −1. In that cell they and the perfect crystal were last relaxed with four k-points in place of one, which by itself changed their energies by up to 0.04 eV, except that a state with a trapped or a widely spread carrier kept one, and takes that change from a state without it. DD-RSH-CAM wasn't run in that cell, and its energies at those charges are given the same changes. A still larger cell might move a level by up to as much again, either way. Any other charge takes the change of the nearest one that was repeated, or of that one's earlier structure where the larger cell chose another.", "As the Fermi level rises through the gap, the defect's charge goes from +2 to 0. (+2/0) lies 0.64 eV above the valence-band top and 0.77 eV below the conduction-band bottom. It takes more than one electron at once (negative U), and there the charge +1 lies 0.34 eV higher. No negative state was found to be stable in the gap (though the crossing (0/−1) lies only 0.06 eV inside the conduction band).", "Counting from the valence-band top, the study from r²SCAN+rVV10's energies, in HSE06's gap of 1.5 eV, has (+3/+2) at 0.08 eV; (+2/+1) at 0.51 eV; (+1/0) at 0.70 eV; (0/−1) at 1.23 eV. That puts (+3/+2) 1.38 eV, (+2/+1) 0.95 eV, (+1/0) 0.76 eV and (0/−1) 0.22 eV below HSE06's conduction-band bottom.", "At a charge of +2, with four unpaired electrons and 92% of the atoms' spin on one Cr, it has 1 S at 2.36 Å, 3 Se at 2.57 to 2.73 Å and 2 Ge at 2.84 Å, and 3 Ge atoms have moved 0.9 to 1.1 Å away from it. At a charge of 0, with four unpaired electrons and 94% of the atoms' spin on one Cr, it has 1 S at 2.40 Å, 1 Ge at 2.60 Å and 3 Se at 2.63 to 2.77 Å, and one Ge atom has moved 2.3 Å away from it.", "In DD-RSH-CAM some of the charge is in a band at a charge of +4, so that state is left out.", "The defect's own relaxation in DD-RSH-CAM gained 0.04 eV at +3, 0.12 eV at +2, 0.10 eV at +1, 0.07 eV at 0 and 0.05 eV at −1.", "The following capture's numbers are only for information, and aren't settled, since one of its two states isn't counted as stable. At a charge of +1 the defect can capture a hole from the valence-band top, which frees 0.98 eV. The atoms then rearrange, by 27.0 amu^½ Å in mass-weighted distance, and give 0.86 eV to phonons, so the emission peaks at 0.12 eV. Of that relaxation, 0.17 eV is the correction for the cell's size, mostly for the ions' polarisation beyond it. The motion and its forces are only those within the cell. An atom moves by 1.5 Å or more, even to the nearest copy of the final structure. Any error in DD-RSH-CAM's gap passes into these energies. So this capture's relaxation probably includes a step from one well to another, which one pair of parabolas doesn't describe, and no phonon energy, Huang–Rhys factor, barrier or width is given. This capture is at the level (+2/+1), 0.98 eV above the valence-band top and 0.44 eV below the conduction-band bottom. That isn't among the levels above, since the state at a charge of +1 misses being stable by 0.34 eV where it comes nearest. In that state, with five unpaired electrons and 77% of the atoms' spin on one Cr, it has 2 S at 2.31 to 2.63 Å, 3 Ge at 2.56 to 2.68 Å and 1 Se at 2.73 Å, and one S atom has moved 0.8 Å off its site.", "Where Cr has a partly filled d or f shell, its levels are less sure, since its starting structures and spins come mostly from semilocal functionals, and a hybrid too can misplace such a shell.", "The search was cut short on the side of more negative charges, so one that isn't counted may be stable near the conduction band.", "At a charge of 0 it has in effect taken one Ge's site in the first supercell, so the atom without a site is the host's."]}, "run_times": ["HSE06 single point, with a search for lower states, in our DFT code, 2 runs (64 to 65 atoms): 789 to 1,267 s each on 8 vCPUs (AMD EPYC, Intel Xeon).", "HSE06 relaxation, with a search for lower states, in our DFT code, 7 runs (64 to 65 atoms): 297 to 3,009 s each on 8 vCPUs (AMD EPYC, Intel Xeon).", "HSE06 band edges of the host in our DFT code, 2 runs (16 atoms): 51 to 62 s each on 16 vCPUs (AMD EPYC, Intel Xeon).", "HSE06 relaxation of the host's own cell in our DFT code (16 atoms): 236 s on 8 vCPUs (Intel Xeon).", "DD-RSH-CAM single point, with a search for lower states, in our DFT code (64 atoms): 683 s on 8 vCPUs (AMD EPYC).", "DD-RSH-CAM relaxation, with a search for lower states, in our DFT code, 6 runs (64 to 65 atoms): 427 to 5,021 s each on 8 vCPUs (AMD EPYC, Intel Xeon).", "DD-RSH-CAM band edges of the host in our DFT code, 2 runs (16 atoms): 79 to 171 s each on 16 vCPUs (AMD EPYC, Intel Xeon).", "DD-RSH-CAM relaxation of the host's own cell in our DFT code (16 atoms): 495 s on 8 vCPUs (Intel Xeon).", "HSE06 relaxation, with a search for lower states, in our DFT code, 2 runs (65 atoms): 26 to 34 s each on one H100.", "DD-RSH-CAM relaxation, with a search for lower states, in our DFT code, 3 runs (65 atoms): 46 to 62 s each on one H100.", "DD-RSH-CAM single point, with a search for lower states, in our DFT code (65 atoms): 30 s on one H100.", "HSE06 single point of a reference in our DFT code (2 atoms): 29 s on 8 vCPUs (AMD EPYC).", "r²SCAN+rVV10 single point, with a search for lower states, in our DFT code, 6 runs (64 to 65 atoms): 100 to 359 s each on 8 vCPUs (AMD EPYC, Intel Xeon).", "r²SCAN+rVV10 single point of a reference in our DFT code (2 atoms): 6 s on 8 vCPUs (AMD EPYC)."]}